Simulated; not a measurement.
{"formula": "NbGa2", "space_group": "I4_1/amd", "property": "relaxed structure and formation energy", "method": {"name": "r²SCAN", "program": "dft", "known_error": "On alloys and other crystals with few anions or none in our tests, it missed measured formation enthalpies by 0.05 eV per atom and volumes by 1.5% on average. Its competing phases and elements may have used any of our builds. Put on one zero, their energies agreed within 0.13 meV per atom in nine of ten, but about one magnetic run in fifty ended in another state."}, "notes": ["A learned potential took the relaxation's first steps, and DFT finished it. No distortion of lower symmetry was looked for, except any that an order of spins or orbitals brings, so the crystal may be unstable against one.", "The hull is built from a list of measured and predicted phases of these elements, in the same method. Most of those were relaxed by a learned potential and then loosely by DFT, which in a few left the potential's cell as it was.", "In our tests the cohesive energies of 22 transition metals missed by 0.4 eV per atom on average, and a compound carries its elements' errors in proportion.", "The states at the Fermi level are averaged over about 0.1 eV.", "A label such as Ga1 counts that element's sites, in the structure's order.", "The formation energy is relative to bcc Nb and α-Ga."], "structure": {"origin_choice": 2, "cell": {"a": 3.861, "c": 25.905}, "sites": [["Nb", "8e", 0, 0.25, 0.303], ["Ga", "8e", 0, 0.25, 0.1249], ["Ga", "8e", 0, 0.25, 0.7837]], "relaxed_in": "r²SCAN", "before_relaxation": {"source": "a calculated one from the Alexandria database", "space_group": "I4_1/amd", "origin_choice": 2, "cell": {"a": 3.883, "c": 26.272}, "sites": [["Nb", "8e", 0, 0.25, 0.303], ["Ga", "8e", 0, 0.25, 0.1249], ["Ga", "8e", 0, 0.25, 0.7838]]}}, "values": {"formation_energy_eV_per_atom": -0.339, "energy_above_hull_meV_per_atom": 39, "cohesive_energy_eV_per_atom": 4.38, "band_gap_eV": 0.0, "states_at_fermi_level_per_eV_per_atom": 0.34, "unenhanced_sommerfeld_coefficient_mJ_per_K2_per_mol_of_atoms": 0.79, "density_g_per_cm3": 7.99, "volume_Å3_per_atom": 16.09, "magnetic_order": "none", "dimensions_of_bonding": 3, "is_polar": false, "nearest_neighbours_Å": {"Ga–Ga": 2.6, "Nb–Ga": 2.68}, "neighbours": {"Nb": "10 Ga at 2.68 to 2.96 Å and 2 Nb at 3.36 Å", "Ga1": "4 Nb (2 at 2.68 and 2 at 2.69 Å) and 8 Ga (4 at 2.73, 2 at 3.05 and 2 at 3.06 Å) [cuboctahedron]", "Ga2": "6 Ga (2 at 2.60, 2 at 3.05 and 2 at 3.06 Å) and 6 Nb (4 at 2.78 and 2 at 2.96 Å) [cuboctahedron]"}, "lowest_mixture_of_other_formulas": [{"formula": "Nb5Ga13", "space_group": "Cmmm", "share_of_atoms": 0.828, "formation_energy_eV_per_atom": -0.363, "structure_is_from": "the Materials Project"}, {"formula": "Nb3Ga2", "space_group": "P4/mbm", "share_of_atoms": 0.172, "formation_energy_eV_per_atom": -0.449, "structure_is_from": "the Materials Project"}], "energy_above_that_mixture_meV_per_atom": 39}, "notes_on_the_results": {"notes": ["Another structure of this formula, one built by analogy with a form of TaRh₂, in space group Pnma, lies 39 meV per atom below the crystal. That structure has a formation energy of −0.378 eV per atom and 16.0 Å³ per atom, and is listed with 12 atoms in its primitive cell. On its own mesh of k-points, that structure's gap is zero in r²SCAN.", "The relaxed crystal is itself among the listed phases, one from Alexandria.", "No lower state came from starting with parallel spins."]}, "run_times": {"relaxation_and_ground_state": ["The learned potential PET-MAD, first guess at the structure, which DFT may not use (12 atoms): 13 s on 4 vCPUs (AMD EPYC).", "r²SCAN single point, 5 runs (12 atoms): from 7 s (243 k-points, light settings) to 21 s (243 k-points, spin-polarised, light settings) on 4 vCPUs, summing to 58 s.", "r²SCAN relaxation (12 atoms, 200 k-points, 6 steps): 12 s on 4 vCPUs (Intel Xeon 6975P-C).", "r²SCAN single point with band energies (12 atoms, 256 k-points, bands at 119 k-points): 16 s on 4 vCPUs (Intel Xeon 6975P-C).", "Together these used 6.6 vCPU-minutes."]}}